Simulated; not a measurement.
{"formula": "NdPt5", "space_group": "P6/mmm", "property": "plasma frequency and Fermi velocity", "method": {"name": "r²SCAN", "program": "Our DFT code and BoltzTraP2 26.3.1", "known_error": "In our tests on 28 metals, its plasma frequencies missed the measured ones by 13% in the median and were mostly too high, most of all in the magnets Fe and FeSn, at 1.7 and 2.6 times the measured."}, "notes": ["BoltzTraP2 interpolated the bands from 2394 irreducible k-points. The sums over the Fermi surface are at 300 K, without spin–orbit coupling. The plasma frequency is Drude's, unscreened. All electrons are taken to have one mean free path λ, which isn't calculated. Correlations that make electrons heavier are left out.", "The remaining notes are on the crystal's structure and ground state.", "Nd is calculated as trivalent, with its 4f electrons held in the core, so their moment and levels are left out. Its PAW file is pslibrary's, regenerated with an added f projector that was set by agreement with VASP.", "The ground state's values with spin–orbit coupling are our DFT code's without it, plus the changes that VASP finds in r²SCAN, since our DFT code can't add it with our PAW files that hold 4f electrons in the core."], "structure": {"cell": {"a": 5.375, "c": 4.415}, "sites": [["Nd", "1a", 0, 0, 0], ["Pt", "2c", "1/3", "2/3", 0], ["Pt", "3g", 0.5, 0, 0.5]], "relaxed_in": "r²SCAN", "starting_structure": "a measured one from the Crystallography Open Database"}, "values": {"plasma_frequency_eV": 5.16, "rms_fermi_velocity_1e5_m_per_s": 5.36, "resistivity_times_mean_free_path_1e-16_ohm_m2": 10.3, "lowest_plasma_frequency_eV": 4.54, "highest_plasma_frequency_eV": 6.23, "resistivity_times_mean_free_path_along_best_axis_1e-16_ohm_m2": 7.12, "resistivity_times_mean_free_path_along_worst_axis_1e-16_ohm_m2": 13.3}, "ground_state": {"method": "r²SCAN", "program": "our DFT code", "energy_above_hull_meV_per_atom": 0, "magnetic_order_without_4f_moments": "none"}, "notes_on_the_results": {"notes": ["The plasma frequency is 4.54 eV in the ab plane and 6.23 along c, with a root mean square of 5.16. On their own k-mesh, these sums have 0.65 states per eV and atom at the Fermi level.", "The resistivity times λ is 13.3 × 10⁻¹⁶ Ω m² in the ab plane and 7.12 along c, with a harmonic mean of 10.3."]}, "run_times": {"this_property": ["Our DFT code, r²SCAN single point with band energies, 2 runs (6 atoms, 576 k-points): 9 s (bands at 152 k-points) and 21 s (bands at 72 k-points) on 4 vCPUs (Intel Xeon).", "Our DFT code, r²SCAN single point with band energies, 8 runs (6 atoms, 576 k-points): from 5 s (bands at 363 k-points) to 27 s (bands at 1,197 k-points) on 16 vCPUs (Intel Xeon), summing to 1.8 min.", "BoltzTraP2, band interpolation and Boltzmann transport, 5 runs (6 atoms, 5 bands): from 7 s (72 irreducible k-points) to 55 s (2,394 irreducible k-points) on 4 vCPUs (AMD EPYC), summing to 90 s.", "Together these used 36 vCPU-minutes."]}}